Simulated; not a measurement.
{"formula": "Mg5ZnO6", "space_group": "C2/m", "property": "point defect", "of": {"defect": "Zn vacancy"}, "method": {"name": "r²SCAN supercell at one k-point, searched from several starting structures in PBEsol, corrected for its size, and set against HSE06's band edges", "program": "VASP 6.6.1, with our DFT code for the band edges and the permittivity, and pydefect 0.10.1 for the correction", "known_error": "This sort of defect wasn't checked systematically, but donors' levels deeper than 0.1 eV were 0.4 eV from measured ones on average, and anion vacancies' 0.6 eV, and localised holes were up to 0.8 eV too deep; formation energies were 0.5 eV off for Schottky and Frenkel pairs, nearly all in halides, and a like calculation of neutral oxygen vacancies was 0.8 eV off."}, "notes": ["Charges from +4 to −2 were calculated, in a supercell of 96 atoms whose images lie 10.3 Å apart. There, at one mean-value k-point, away from Γ, VASP relaxed 35 defect structures with PBEsol, and then, with r²SCAN, the best at each charge that the defect held. A relaxation stops, often at its first step in the second functional, once it is predicted to gain under 4 meV more in the first or 8 meV in the second, and that gain is counted. One that runs out of steps may have up to 50 meV left. The size correction (after Kumagai and Oba) uses a static permittivity of 11.3 to 11.4 by axis.", "At a charge of 0 or above, the vacancy's holes can bond the anions around it in many ways. So further starting structures brought those anions together, or moved one towards the empty site. The most promising new structures, if any, were also relaxed in r²SCAN, and count where it finds them clearly lower. A still lower one isn't ruled out.", "The remaining notes are on the crystal's structure and ground state.", "The gap in r²SCAN is typically 20 to 30% too narrow, by our tests."], "caution": "Some of these results are doubtful; see the notes after them.", "values": {"host_band_gap_eV": 5.5, "stable_charges": [0, -1, -2], "further_charges_may_be_stable": true, "transition_levels": [{"charges": "0/-1", "above_valence_band_eV": null, "below_conduction_band_eV": null}, {"charges": "-1/-2", "above_valence_band_eV": 1.48, "below_conduction_band_eV": 4.02, "kind": "hole localised at the defect"}], "formation_energy_with_fermi_level_at_valence_band_top_eV": {"+2": 4.68, "0": null, "-1": 4.64, "-2": 6.12}, "formation_energy_with_fermi_level_in_mid_gap_eV": 0.62, "growth_for_these_energies": {"favours_the_defect": "most", "chemical_potentials_from_elements_at_0_K_eV": {"Zn": -2.17}, "in_equilibrium_with": ["the phases into which the crystal would decompose, in its place", "O₂ gas at 1000 K and 1 bar", "solid ZnO from the Materials Project"]}, "opposite_growth": {"chemical_potentials_from_elements_at_0_K_eV": {"Zn": 0.0}, "in_equilibrium_with": ["the phases into which the crystal would decompose, in its place", "elemental Zn"], "adds_to_formation_energy_eV": 2.17}, "unpaired_electrons": {"-1": 1, "-2": 0}, "capture_of_a_carrier": {"charge_before": -1, "captures": "electron", "zero_phonon_line_eV": 4.02, "relaxation_energy_eV": 1.22, "mean_phonon_energy_meV": 66, "huang_rhys_factor": 18.3, "classical_barrier_to_nonradiative_capture_eV": 1.62, "emission_peak_if_radiative_eV": 2.8, "emission_width_at_300_K_eV": 0.72}}, "structure": {"cell": {"a": 5.164, "b": 8.94, "c": 5.163, "beta": 109.51}, "sites": [["Mg", "2a", 0, 0, 0], ["Mg", "4g", 0, 0.3346, 0], ["Mg", "4h", 0, 0.1669, 0.5], ["Zn", "2d", 0, 0.5, 0.5], ["O", "4i", 0.2467, 0, 0.7535], ["O", "8j", 0.2472, 0.1687, 0.2479]], "relaxed_in": "r²SCAN", "starting_structure": "a calculated one from the Alexandria database"}, "ground_state": {"method": "r²SCAN", "program": "our DFT code", "energy_above_hull_meV_per_atom": 15, "magnetic_order": "none"}, "notes_on_the_results": {"notes": ["Aligned by the mean electrostatic potential, HSE06's valence-band top lies 0.93 eV below r²SCAN's, and its conduction-band bottom 0.13 eV above r²SCAN's, whose gap is 4.44 eV with the supercell's settings. Unless it is said below, a deep level stays put while those edges move, so its depth changes by that edge's shift.", "The level (0/−1) isn't given: a further hole may well be held like the one before it, but this method can't show how deeply. At the level (−1/−2) the hole is localised on a single O (one with 5 Mg neighbours). Its energy is taken from the orbital that it empties, in the distorted cell with that orbital filled, since r²SCAN would spread it out, and moves with the valence-band top from r²SCAN to HSE06. It isn't known whether the defect can turn positive.", "At a charge of −2, its 6 nearest O (at first 2.13 Å away) move about 0.1 Å outwards. At a charge of −1 the defect has the localised hole. 77% of its orbital is on one O. The O's 5 bonds to Mg, of 1.97 to 2.06 Å, lengthen by between 0.10 and 0.20 Å.", "At a charge of +2 it or the atoms near it can rearrange, but the best such structure that was found misses being stable by 0.18 eV where it comes nearest: one O atom nearby moves 1.8 Å, into the empty site, and then has 2 O at 1.50 Å.", "These energies put the crystal 15 meV per atom above its competing phases of other formulas, which is within the functional's error, so it is taken as level with them, which narrows the chemical potentials' range or fixes them.", "At a charge of −1 the defect can capture an electron from the conduction-band bottom, which frees 4.02 eV. The atoms then move, by 1.4 amu^½ Å in mass-weighted distance, and give 1.22 eV to phonons, so the emission peaks at 2.80 eV. Of that relaxation, 0.40 eV is the correction for the cell's size, mostly for the ions' polarisation beyond it. The motion and its forces are only those within the cell. By the forces that set off that motion, the phonons' mean energy is 66 meV, and so the Huang–Rhys factor is 18. That makes the band 0.67 eV wide at half its height in the cold, and 0.72 eV at 300 K. The two states' parabolas cross 1.6 eV up, which is the classical barrier to capture without light. Any error in HSE06's gap passes into these energies. Stiff modes rule the phonons' mean energy, so the Huang–Rhys factor is a lower bound. In our tests in GaN, this method's emission peaks were 0.15 to 0.9 eV too low.", "These further numbers aren't settled. By r²SCAN's own states, at +4, +3, +2, +1, 0 and −2, without the trapped one, (+1/−2) lies 0.41 eV above the valence-band top.", "With the Fermi level at the valence-band top, Mg on Zn's site and a distant vacancy of Mg together cost 0.7 eV less, so there this vacancy may turn into such a pair. By this method a hole also traps itself in the perfect crystal, by 0.55 eV, so no more than the rest of its depth binds it to the defect.", "These numbers aren't settled, and are only for information. With the Fermi level at the valence-band top, the formation energy came out at 4.50 eV or less at a charge of 0. A bound isn't a run's energy, but that of the next charge with a weakly bound carrier added.", "With the Fermi level at the valence-band top, the formation energy is 5.06 eV at a charge of +3 and 4.89 eV at +1. By these runs those charges are never stable, and in a larger cell the defect may not keep them.", "O₂ is taken as no richer than at 1000 K and 1 bar, and all else is at 0 K. With the Fermi level less than 2.44 eV below the conduction-band bottom its energy is below zero, so it would form until it had pushed the Fermi level back.", "Only the nearest neighbours are listed, so longer bonds may be left out. HSE06 often makes so wide a gap too narrow, by a few tenths of an eV or, in the widest, by over 2 eV, so levels may lie further from one edge or both than is given, and one just inside the true gap may be missed. The edges' error also passes into the formation energies of charged states, and of those with a shallow or localised carrier."]}, "run_times": {"this_property": ["Our DFT code, r²SCAN single point (12 atoms, 84 k-points): 6 s on 4 vCPUs (AMD EPYC).", "Our DFT code, HSE06 single point with band energies (12 atoms, 60 k-points, bands at 2 k-points): 35 s on 16 vCPUs (AMD EPYC).", "Our DFT code, r²SCAN single point with band energies (12 atoms, 192 k-points, bands at 4 k-points): 11 s on 4 vCPUs (AMD EPYC).", "Our DFT code, r²SCAN DFPT Γ-point phonons, permittivity and Born charges with their ground state (12 atoms, 84 k-points, further k-points of its own for the field's response): 22 s on 16 vCPUs (AMD EPYC).", "pydefect, finite-size charge corrections, 34 runs: 2 to 3 s each on 4 vCPUs, summing to 77 s.", "Its runs, timed or not, include those on the perfect crystal, and any on an element, but not those behind its hull of competing phases."]}}